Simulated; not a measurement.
{"formula": "Zr2WCo3", "space_group": "R-3m", "property": "magnetic ground state among collinear orders", "method": {"name": "r²SCAN", "program": "dft", "known_error": "On metals of V to Ni other than oxides and halides in our tests, it told rightly whether a magnet has a net moment or is an antiferromagnet in 82 of 96, made strong magnets' net moments 14% too large on average, and gave moments to 13 of 22 that have no magnetic order. Its competing phases and elements may have used any of our builds. Put on one zero, their energies agreed within 0.13 meV per atom in nine of ten, but about one magnetic run in fifty ended in another state."}, "notes": ["The moments are spins alone, and a site's is that within a sphere whose radius is about 0.4 of its atom's shortest bond.", "The values with spin–orbit coupling rest on a further run, with no atom moved and the spins started along c. All the others leave it out.", "r²SCAN puts the magnetic metals Cr, Fe and Co too low in energy beside many of their compounds, so one that has been made can seem unstable, most of all where that element is among its competing phases.", "Plain r²SCAN's moments in the antiferromagnetic metals that we tested were about right where the measured ones are large, but 1 to 2 μB too high where those are about 2 μB or less. Plain r²SCAN also gives moments, small or large, to many metals that have no magnetic order."], "caution": "Some of these results are doubtful; see the notes after them.", "structure": {"cell": {"a": 5.105, "c": 12.02}, "sites": [["Zr", "6c", 0, 0, 0.3714], ["W", "3a", 0, 0, 0], ["Co", "9d", 0.5, 0, 0.5]], "relaxed_in": "r²SCAN", "starting_structure": "a calculated one, made by putting other elements into a structure from the Materials Project or the Crystallography Open Database and relaxing it with the learned potential PET-OMat"}, "values": {"magnetic_order": "antiferromagnetic", "kind_of_order_is_decided_in_this_method": true, "net_moment_μB_per_formula_unit": 0.0, "site_moments_μB": {"Co": [1.33, -1.33]}, "with_spin_orbit": {"sizes_of_spin_moments_μB": {"Co": 1.28}}, "without_it_on_the_same_k_points": {"sizes_of_spin_moments_μB": {"Co": 1.28}}, "list_of_orders": [{"order": "the ground state's order (spins opposed in none of the Co–Co pairs at 2.55 Å, all at 4.27 Å and none at 4.42 Å)", "energy_meV_per_magnetic_atom": -39}, {"order": "spins opposed in 2/3 of the Co–Co pairs at 2.55 Å, 1/3 at 4.27 Å and 1/3 at 4.42 Å (1.1 μB on Co)", "energy_meV_per_magnetic_atom": -16.7}, {"order": "spins opposed in 2/3 of the Co–Co pairs at 2.55 Å, 1/3 at 4.27 Å and 2/3 at 4.42 Å (1.0 μB on Co)", "energy_meV_per_magnetic_atom": -16.6}, {"order": "spins opposed in 1/3 of the Co–Co pairs at 2.55 Å, 1/3 at 4.27 Å and 2/3 at 4.42 Å", "energy_meV_per_magnetic_atom": -10.3}, {"order": "parallel spins", "energy_meV_per_magnetic_atom": 0}]}, "ground_state": {"method": "r²SCAN", "program": "dft", "energy_above_hull_meV_per_atom": 101}, "notes_on_the_results": {"notes": ["By their coarse meshes of k-points, the list's energies can be several meV off.", "Spins are parallel out to 2.55 Å, and opposed in all of the Co–Co pairs at 4.27 Å and in none at 4.42 Å. The spins form alternating (001) layers, 4.0 Å apart.", "This is the lowest state found from 14 collinear starts. The list's distances and energies, per Co, are from rougher runs with fewer k-points, on one structure close to the final one. With the two compared states relaxed and with the full k-points, this state lies 26 meV per Co below the state without moments. The list leaves out further states, from −5.0 up."]}}